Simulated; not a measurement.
{"material": "amorphous SiO₂/largely crystalline HfO₂ with an oxide layer of 50% Ga and 50% Sn", "family": "dipole layers between amorphous silica and largely crystalline hafnia", "design": {"dopant": "Sn", "codopant": "Ga", "share": 50}, "added_cations_1e14_per_cm2": {"Ga": 3.63, "Sn": 3.63}, "method": "Learned potentials made this structure. NEP89 quenched the two films, and PET-MAD relaxed them, and then, with every mass set to 25 u, melted the middle of the stack at 5000 K, held it at 3200 K for 4.5 ps, cooled it to 1400 K in 9 ps and then to 100 K, and relaxed it. r²SCAN at 500 eV (PAW, Γ point, dipole correction) then relaxed it for up to 12 steps, towards 0.12 eV/Å. Atoms tagged 0 stayed where the potentials put them, and those tagged 2 moved as one body. The undoped stacks' and crystalline oxides' values were calculated beforehand in the DFT code, with the same PAW files. A threshold shift is the vacuum step of a blank, which is the same stack with a layer of HfO₂, less this stack's.", "check_against_measurements": "This method missed its check: for six elements, differences between mean shifts were 0.32 V off, where 0.25 was allowed and predicting no change gives 0.44. That supports a large change's direction, and not its size. The other quantities are unchecked. No measured shift was compared for Ga. No measured shift was compared for Sn.", "limits": "There is no silicon channel, gate metal or fixed charge, and the layer was put at the interface by hand. The potentials have no explicit long-range electrostatics. PET-MAD's energies favour large dipoles more than r²SCAN's do, so it probably exaggerates differences between layers. The slab's free faces can set its gap. The melt's height is fixed by an assumed volume for each oxide, which the added thickness mostly repeats.", "note": "This is one small glass. Its step scatters from glass to glass by 0.6 to 1.2 V, depending on the layer, so only the mean of many is a prediction. A state's shares are as the DFT code divides it among the atoms, and another division would give other shares.", "zero_of_the_shifts": "The blank only adds HfO₂ to HfO₂, which should shift nothing, yet its vacuum step lies 0.26 ± 0.05 V from that of the stack with no layer, for an unknown cause. So the zero of these shifts is unsure by about that much, and those from the blank were mostly more negative than the measured ones.", "threshold_shift_of_all_cells_V": {"mean": 0.035, "standard_error": 0.071, "cells": 122, "mean_from_the_stack_with_no_layer": 0.296}, "r2SCAN": {"vacuum_step_hafnia_less_silica_eV": -1.341, "slab_gap_eV": 3.403, "highest_filled_state_shares": {"O": 0.95, "Si": 0.0, "Hf": 0.05, "Sn": 0.0, "Ga": 0.0}, "lowest_empty_state_shares": {"O": 0.61, "Si": 0.03, "Hf": 0.03, "Sn": 0.29, "Ga": 0.03}, "threshold_shift_V": -0.299, "largest_force_left_eV_per_angstrom": 0.075, "dopants": {"Ga": {"effective_coordination_number": 4.23, "oxygen_bond_angstrom": 1.878, "share_of_its_oxygens_on_Si": 0.47, "share_of_its_oxygens_on_Hf": 0.53}, "Sn": {"effective_coordination_number": 4.41, "oxygen_bond_angstrom": 1.973, "share_of_its_oxygens_on_Si": 0.5, "share_of_its_oxygens_on_Hf": 0.44}}, "Si_O_Si_bridges": 41, "oxygens_on_one_Si": 14, "O_O_bonds": 0}, "HSE06_on_that_structure": {"vacuum_step_hafnia_less_silica_eV": -1.469, "slab_gap_eV": 4.509}, "structure_from_the_learned_potentials": {"cell_angstrom": [10.5, 10.5, 29.0], "elements": "O O Si O Si O Si O O O O Si O Si O O Si O O O O O O Si O O O O Si O O O Si Si Si O O Si O O Si O Si O O Si Si O O Si O Si Si O Si Si O O O O O O O O O O O Si O O Si Si O O Hf Hf O O O Hf Hf O O O O Hf Hf O Hf O Hf Hf O O O O O O O Hf Hf O O O O O O O O O Hf Hf O O O Hf Hf O O Hf O Hf O O O O Hf O Hf Hf O Hf Hf O O O O O Hf O Hf O O O O O Sn O O Ga O O Sn O O O Sn O O O O Ga Ga O Ga Sn", "tags": "0000110011101101010100000011000010000101101100111010111101000110010010101112212211121221222121112122111121111221121212222122211122211222121212211111111111111111111111", "positions_angstrom": [[2.664, 7.051, 7.46], [5.564, 3.476, 7.932], [6.219, 0.589, 6.962], [2.446, 10.055, 8.872], [1.131, 10.44, 16.794], [6.079, 1.216, 10.556], [6.163, 3.412, 6.431], [1.375, 8.033, 5.427], [8.295, 9.204, 10.974], [6.528, 6.64, 9.954], [9.797, 0.198, 12.574], [8.824, 4.387, 7.249], [4.796, 5.644, 11.789], [5.889, 2.807, 11.006], [7.292, 1.156, 8.074], [1.526, 5.555, 10.437], [5.41, 6.345, 5.938], [3.993, 7.162, 9.79], [6.736, 7.254, 5.628], [0.123, 10.122, 10.083], [0.376, 8.959, 7.679], [8.032, 5.595, 7.929], [9.531, 3.603, 8.49], [0.558, 3.048, 8.512], [3.46, 4.846, 8.51], [6.916, 9.828, 6.227], [7.003, 1.394, 17.588], [7.179, 3.253, 10.074], [0.179, 8.973, 6.081], [4.008, 6.889, 5.244], [3.392, 2.081, 8.532], [5.607, 4.732, 5.614], [1.015, 4.179, 11.176], [7.649, 8.38, 6.419], [3.836, 6.4, 8.387], [9.908, 4.815, 6.109], [5.872, 1.86, 5.965], [9.374, 10.417, 11.036], [5.21, 6.528, 7.536], [1.507, 8.06, 10.095], [5.727, 3.498, 14.105], [7.77, 8.082, 8.03], [5.182, 6.871, 10.858], [9.095, 6.598, 9.981], [9.162, 8.438, 5.782], [3.307, 0.58, 7.909], [7.818, 6.769, 8.985], [6.832, 4.595, 14.662], [9.942, 4.523, 11.55], [0.934, 4.253, 6.003], [1.994, 4.002, 12.445], [4.21, 3.451, 8.795], [7.393, 1.661, 9.623], [7.953, 6.326, 12.334], [1.072, 9.281, 9.12], [9.279, 6.005, 11.488], [0.987, 2.714, 5.382], [4.526, 3.401, 10.385], [1.383, 4.032, 7.533], [1.86, 5.415, 5.37], [4.829, 0.07, 7.658], [1.069, 3.014, 10.047], [8.759, 1.219, 10.319], [2.594, 0.757, 6.454], [7.766, 3.491, 6.45], [5.981, 3.111, 12.564], [0.278, 0.039, 5.574], [2.464, 6.873, 5.84], [5.466, 8.184, 11.785], [0.528, 1.597, 7.763], [1.438, 6.958, 11.217], [1.073, 1.298, 6.233], [5.2, 3.094, 20.031], [0.18, 0.544, 15.539], [8.881, 5.275, 19.443], [2.406, 8.73, 23.336], [0.936, 8.733, 21.942], [2.286, 2.862, 19.695], [8.906, 8.741, 21.735], [2.408, 1.728, 23.335], [6.516, 8.522, 19.47], [8.08, 8.406, 17.998], [7.82, 8.874, 14.056], [1.26, 10.481, 23.756], [0.849, 1.376, 17.62], [2.407, 5.226, 23.333], [10.324, 3.479, 22.22], [7.462, 3.772, 19.396], [7.66, 5.232, 23.32], [3.705, 6.979, 23.705], [5.07, 6.98, 22.23], [3.108, 5.898, 17.073], [3.704, 10.479, 23.711], [1.439, 5.324, 18.009], [7.099, 6.408, 19.491], [4.87, 7.403, 20.104], [8.907, 1.73, 21.738], [9.039, 5.354, 17.536], [0.939, 5.229, 21.937], [5.068, 10.48, 22.232], [0.548, 1.808, 19.539], [0.444, 8.466, 14.687], [5.569, 8.71, 17.786], [0.267, 9.364, 17.688], [3.652, 8.734, 21.75], [9.121, 1.828, 18.824], [4.442, 4.552, 14.262], [7.277, 6.8, 15.756], [2.159, 5.733, 15.302], [6.182, 8.731, 21.936], [5.071, 3.479, 22.229], [7.195, 1.603, 19.592], [9.845, 7.047, 19.994], [6.184, 1.728, 21.943], [3.734, 5.17, 19.013], [10.325, 6.98, 22.218], [3.081, 8.398, 19.716], [8.957, 6.984, 23.688], [6.514, 10.478, 23.754], [7.659, 8.732, 23.321], [8.91, 5.232, 21.735], [5.724, 4.918, 19.065], [1.26, 3.48, 23.756], [8.955, 10.483, 23.698], [3.656, 1.727, 21.749], [5.377, 0.148, 20.059], [9.597, 8.925, 19.256], [4.231, 1.641, 17.614], [7.662, 1.729, 23.326], [10.322, 10.483, 22.223], [3.704, 3.476, 23.705], [7.059, 8.758, 16.258], [3.811, 1.5, 19.469], [6.184, 5.232, 21.935], [6.515, 3.484, 23.751], [1.262, 6.978, 23.751], [10.429, 3.789, 20.084], [8.955, 3.482, 23.691], [1.941, 4.988, 19.84], [3.656, 5.226, 21.749], [9.086, 1.505, 16.835], [0.938, 1.731, 21.94], [6.516, 6.982, 23.749], [2.617, 10.376, 19.533], [5.429, 9.952, 15.711], [5.234, 5.108, 17.098], [0.881, 6.656, 14.198], [8.34, 10.316, 15.928], [10.488, 7.038, 12.051], [4.015, 8.881, 16.474], [1.937, 6.98, 20.278], [10.497, 10.487, 20.185], [7.324, 8.2, 12.312], [3.047, 7.768, 17.771], [5.654, 2.2, 14.972], [8.87, 3.074, 15.831], [8.564, 5.04, 15.681], [9.786, 5.564, 14.281], [4.388, 7.241, 15.595], [2.341, 6.821, 12.624], [7.852, 10.112, 19.771], [5.489, 1.184, 16.428], [5.64, 5.913, 15.455], [2.584, 10.034, 16.312], [3.399, 5.131, 12.83], [9.614, 9.847, 14.333]]}, "structure_after_r2SCAN": {"cell_angstrom": [10.5, 10.5, 29.0], "elements": "O O Si O Si O Si O O O O Si O Si O O Si O O O O O O Si O O O O Si O O O Si Si Si O O Si O O Si O Si O O Si Si O O Si O Si Si O Si Si O O O O O O O O O O O Si O O Si Si O O Hf Hf O O O Hf Hf O O O O Hf Hf O Hf O Hf Hf O O O O O O O Hf Hf O O O O O O O O O Hf Hf O O O Hf Hf O O Hf O Hf O O O O Hf O Hf Hf O Hf Hf O O O O O Hf O Hf O O O O O Sn O O Ga O O Sn O O O Sn O O O O Ga Ga O Ga Sn", "tags": "0000110011101101010100000011000010000101101100111010111101000110010010101112212211121221222121112122111121111221121212222122211122211222121212211111111111111111111111", "positions_angstrom": [[2.664, 7.051, 7.46], [5.564, 3.476, 7.932], [6.219, 0.589, 6.962], [2.446, 10.055, 8.872], [1.221, 10.644, 16.696], [6.152, 1.252, 10.586], [6.163, 3.412, 6.431], [1.375, 8.033, 5.427], [8.3, 9.275, 10.961], [6.554, 6.642, 9.962], [9.811, 0.326, 12.527], [8.824, 4.387, 7.249], [4.797, 5.658, 11.776], [5.943, 2.853, 10.983], [7.292, 1.156, 8.074], [1.558, 5.551, 10.415], [5.41, 6.345, 5.938], [4.021, 7.172, 9.783], [6.736, 7.254, 5.628], [0.16, 10.097, 10.108], [0.376, 8.959, 7.679], [8.032, 5.595, 7.929], [9.531, 3.603, 8.49], [0.558, 3.048, 8.512], [3.46, 4.846, 8.51], [6.916, 9.828, 6.227], [7.112, 1.565, 17.531], [7.213, 3.284, 10.018], [0.179, 8.973, 6.081], [4.008, 6.889, 5.244], [3.392, 2.081, 8.532], [5.607, 4.732, 5.614], [1.049, 4.192, 11.18], [7.649, 8.38, 6.419], [3.836, 6.4, 8.387], [9.908, 4.815, 6.109], [5.872, 1.86, 5.965], [9.398, 10.469, 11.006], [5.21, 6.528, 7.536], [1.537, 8.025, 10.006], [5.86, 3.639, 14.055], [7.77, 8.082, 8.03], [5.208, 6.885, 10.861], [9.122, 6.615, 9.967], [9.162, 8.438, 5.782], [3.307, 0.58, 7.909], [7.834, 6.77, 8.985], [6.941, 4.771, 14.583], [9.979, 4.559, 11.554], [0.934, 4.253, 6.003], [2.042, 4.038, 12.44], [4.21, 3.451, 8.795], [7.429, 1.687, 9.606], [8.021, 6.384, 12.344], [1.078, 9.278, 9.106], [9.332, 6.047, 11.482], [0.987, 2.714, 5.382], [4.556, 3.397, 10.377], [1.383, 4.032, 7.533], [1.86, 5.415, 5.37], [4.829, 0.07, 7.658], [1.076, 3.025, 10.047], [8.826, 1.261, 10.241], [2.594, 0.757, 6.454], [7.766, 3.491, 6.45], [6.096, 3.227, 12.518], [0.278, 0.039, 5.574], [2.464, 6.873, 5.84], [5.51, 8.187, 11.801], [0.528, 1.597, 7.763], [1.493, 6.968, 11.163], [1.073, 1.298, 6.233], [5.246, 3.344, 19.955], [0.261, 0.718, 15.443], [8.951, 5.494, 19.364], [2.471, 8.966, 23.234], [1.0, 8.969, 21.841], [2.36, 3.102, 19.566], [8.971, 8.977, 21.634], [2.472, 1.964, 23.234], [6.609, 8.748, 19.396], [8.166, 8.625, 17.922], [7.914, 8.97, 14.014], [1.325, 10.717, 23.655], [0.927, 1.574, 17.521], [2.472, 5.462, 23.232], [10.388, 3.715, 22.119], [7.524, 4.001, 19.328], [7.725, 5.468, 23.218], [3.77, 7.215, 23.604], [5.134, 7.216, 22.129], [3.215, 6.096, 16.976], [3.768, 10.715, 23.609], [1.521, 5.586, 17.896], [7.18, 6.638, 19.401], [4.953, 7.618, 20.01], [8.971, 1.966, 21.636], [9.139, 5.569, 17.461], [1.003, 5.465, 21.836], [5.132, 10.716, 22.131], [0.635, 2.029, 19.442], [0.536, 8.631, 14.576], [5.647, 8.945, 17.726], [0.351, 9.564, 17.582], [3.717, 8.97, 21.648], [9.215, 2.069, 18.741], [4.546, 4.635, 14.253], [7.374, 6.966, 15.711], [2.32, 5.87, 15.152], [6.247, 8.967, 21.835], [5.136, 3.715, 22.128], [7.311, 1.811, 19.534], [9.925, 7.262, 19.907], [6.249, 1.964, 21.842], [3.799, 5.399, 18.914], [10.39, 7.216, 22.117], [3.176, 8.633, 19.606], [9.022, 7.22, 23.587], [6.579, 10.714, 23.653], [7.724, 8.968, 23.22], [8.975, 5.468, 21.634], [5.791, 5.16, 19.009], [1.324, 3.716, 23.655], [9.02, 10.719, 23.597], [3.721, 1.963, 21.648], [5.465, 0.397, 19.969], [9.69, 9.139, 19.165], [4.334, 1.875, 17.515], [7.726, 1.965, 23.224], [10.386, 10.719, 22.121], [3.769, 3.712, 23.604], [7.138, 8.934, 16.187], [3.899, 1.75, 19.37], [6.249, 5.468, 21.834], [6.58, 3.72, 23.65], [1.327, 7.214, 23.65], [10.51, 4.032, 19.982], [9.02, 3.718, 23.59], [2.004, 5.238, 19.73], [3.721, 5.462, 21.648], [9.181, 1.685, 16.762], [1.003, 1.967, 21.839], [6.581, 7.218, 23.648], [2.705, 10.623, 19.434], [5.521, 10.136, 15.619], [5.348, 5.318, 17.038], [0.983, 6.819, 14.137], [8.413, 10.493, 15.839], [10.551, 7.082, 12.003], [4.109, 9.081, 16.375], [2.015, 7.243, 20.165], [10.581, 10.71, 20.082], [7.371, 8.246, 12.304], [3.143, 7.974, 17.66], [5.882, 2.341, 14.921], [8.973, 3.259, 15.772], [8.652, 5.218, 15.623], [9.92, 5.703, 14.263], [4.516, 7.429, 15.516], [2.411, 6.895, 12.551], [7.951, 10.336, 19.693], [5.608, 1.354, 16.377], [5.746, 6.076, 15.377], [2.678, 10.237, 16.229], [3.422, 5.183, 12.876], [9.68, 9.998, 14.282]]}, "run_times": ["melt and quench of 2 cells with the learned potential PET-MAD, 64 runs (166 atoms): 2,485 to 5,979 s each on 4 vCPUs (AMD EPYC, Intel Xeon).", "r²SCAN relaxation, 128 runs (166 atoms): 150 to 1,558 s each on 16 vCPUs (AMD EPYC, Intel Xeon).", "HSE06 single point, 4 runs (166 atoms): 434 to 637 s each on 16 vCPUs (AMD EPYC)."]}